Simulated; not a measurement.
{"material": "amorphous SiO₂/largely crystalline HfO₂ with an oxide layer of 50% Li and 50% Sn, at 3.6×10¹⁴ cations/cm²", "family": "thinner and thicker dipole layers between amorphous silica and largely crystalline hafnia", "design": {"dopant": "Sn", "codopant": "Li", "share": 50, "cations": 4}, "added_cations_1e14_per_cm2": {"Li": 1.81, "Sn": 1.81}, "method": "Learned potentials made this structure. NEP89 quenched the two films, and PET-MAD relaxed them, and then, with every mass set to 25 u, melted the middle of the stack at 5000 K, held it at 3200 K for 4.5 ps, cooled it to 1400 K in 9 ps and then to 100 K, and relaxed it. r²SCAN at 500 eV (PAW, Γ point, dipole correction) then relaxed it for up to 12 steps, towards 0.12 eV/Å. Atoms tagged 0 stayed where the potentials put them, and those tagged 2 moved as one body. The undoped stacks' and crystalline oxides' values were calculated beforehand in the DFT code, with the same PAW files. A threshold shift is the vacuum step of a blank, which is the same stack with a layer of HfO₂, less this stack's. The blank's layer has as many cations as this one. What HSE06 adds to the blank is taken from a blank with eight. No cell was tested for whether bonds still join the silica to the hafnia.", "check_against_measurements": "At this dose the method failed its check. With La, Al and Y, mean shifts from the blank were 0.165 V off, where predicting no shift gives 0.166, though the three came out in the measured order. From the stack with no layer, which wasn't the check's zero, they were 0.05 V off. The measured values were interpolated or scaled from other doses, and the other elements and quantities are unchecked at this one. No measured shift was compared for Li. No measured shift was compared for Sn.", "limits": "There is no silicon channel, gate metal or fixed charge, and the layer was put at the interface by hand. The potentials have no explicit long-range electrostatics. PET-MAD's energies favour large dipoles more than r²SCAN's do, so it probably exaggerates differences between layers. The slab's free faces can set its gap. The melt's height is fixed by an assumed volume for each oxide, which the added thickness mostly repeats.", "note": "This is one small glass. Its step scatters from glass to glass by 0.6 to 1.2 V, depending on the layer, so only the mean of many is a prediction. A state's shares are as the DFT code divides it among the atoms, and another division would give other shares.", "zero_of_the_shifts": "The blank only adds HfO₂ to HfO₂, which should shift nothing, yet its vacuum step lies 0.21 ± 0.05 V from that of the stack with no layer, for an unknown cause. So the zero of these shifts is unsure by about that much, and those from the blank were mostly more negative than the measured ones.", "threshold_shift_of_all_cells_V": {"mean": -0.306, "standard_error": 0.077, "cells": 124, "mean_from_the_stack_with_no_layer": -0.094}, "r2SCAN": {"vacuum_step_hafnia_less_silica_eV": -1.151, "slab_gap_eV": 3.968, "highest_filled_state_shares": {"O": 0.96, "Si": 0.0, "Hf": 0.04, "Sn": 0.01, "Li": 0.0}, "lowest_empty_state_shares": {"O": 0.51, "Si": 0.01, "Hf": 0.28, "Sn": 0.2, "Li": 0.0}, "threshold_shift_V": 0.164, "largest_force_left_eV_per_angstrom": 0.073, "dopants": {"Li": {"effective_coordination_number": 2.3, "oxygen_bond_angstrom": 1.924, "share_of_its_oxygens_on_Si": 1.0, "share_of_its_oxygens_on_Hf": 0.25}, "Sn": {"effective_coordination_number": 5.47, "oxygen_bond_angstrom": 2.048, "share_of_its_oxygens_on_Si": 0.18, "share_of_its_oxygens_on_Hf": 0.82}}, "Si_O_Si_bridges": 43, "oxygens_on_one_Si": 10, "O_O_bonds": 0}, "structure_from_the_learned_potentials": {"cell_angstrom": [10.5, 10.5, 27.0], "elements": "O O O O O O Si O O O O Si O Si O O O O O O Si Si O O O Si O O Si Si O O Si O O O Si Si O O O Si O Si O Si O O O O O Si Si Si O O Si Si O Si O Si O Si O O O Si O O O Si O O O Hf O O O Hf Hf Hf O O O Hf Hf O O O O O O O O O O O Hf O O Hf O Hf O Hf O O Hf Hf O O Hf O O Hf Hf Hf O O O O O Hf Hf Hf O O O O O O Hf O O O Hf Hf O O Hf Hf O O Sn Li Li O O O O O Sn", "tags": "100011010110110101000100011010111101001101001011100110001101101100100010121122221211212212122221111112212112212121122112222121111212211211122212111111111", "positions_angstrom": [[9.903, 5.016, 12.457], [0.661, 9.747, 8.003], [6.392, 0.08, 5.738], [7.056, 6.276, 7.628], [8.34, 2.823, 13.857], [6.538, 4.447, 9.517], [3.548, 4.322, 8.25], [7.964, 10.271, 10.396], [1.014, 5.761, 5.38], [1.828, 9.242, 10.483], [6.35, 8.145, 13.038], [2.032, 4.522, 5.679], [3.292, 7.15, 11.316], [5.275, 1.657, 14.598], [0.21, 8.219, 5.885], [8.856, 2.156, 9.365], [8.786, 9.761, 6.728], [3.414, 5.45, 9.37], [6.623, 9.384, 8.152], [3.448, 2.837, 8.897], [7.683, 5.137, 8.559], [2.453, 8.472, 11.803], [4.848, 4.446, 7.28], [6.923, 8.059, 5.803], [3.56, 4.6, 5.027], [9.866, 6.818, 9.202], [4.607, 4.695, 11.453], [0.083, 6.417, 7.791], [1.554, 10.285, 9.278], [8.781, 2.547, 7.752], [6.918, 7.883, 10.466], [2.016, 4.907, 11.679], [7.632, 9.002, 9.505], [1.167, 8.209, 12.743], [0.452, 0.403, 5.625], [0.192, 3.698, 10.343], [10.4, 6.648, 6.181], [6.131, 1.59, 6.305], [0.428, 6.45, 10.375], [8.03, 5.586, 14.485], [1.228, 3.154, 5.23], [0.46, 5.038, 11.231], [7.602, 1.926, 6.865], [0.953, 1.858, 6.191], [9.09, 8.247, 9.103], [5.069, 4.354, 5.674], [8.708, 5.758, 9.606], [3.524, 9.244, 12.767], [6.735, 3.078, 11.686], [2.431, 1.623, 6.8], [10.278, 2.245, 7.245], [10.2, 2.155, 10.424], [6.902, 2.631, 13.258], [3.51, 1.493, 7.993], [5.62, 2.829, 5.354], [5.017, 1.381, 7.459], [7.188, 7.316, 11.968], [6.172, 4.525, 11.109], [8.871, 6.285, 5.695], [3.32, 5.575, 10.988], [0.784, 1.113, 9.81], [7.275, 6.494, 6.036], [6.882, 5.722, 11.883], [9.237, 6.086, 13.521], [2.263, 4.556, 7.291], [8.531, 4.134, 7.62], [5.024, 9.303, 15.767], [10.399, 9.663, 6.557], [6.222, 5.468, 5.281], [3.064, 0.186, 8.802], [8.727, 7.34, 12.554], [7.186, 9.444, 6.617], [5.636, 1.488, 16.211], [3.964, 10.313, 21.961], [6.39, 1.07, 13.51], [0.932, 8.387, 14.698], [9.2, 2.666, 19.959], [7.46, 7.873, 21.915], [7.466, 10.316, 21.963], [5.711, 3.914, 21.543], [5.882, 2.733, 17.789], [7.463, 1.256, 20.438], [9.924, 8.819, 15.962], [10.492, 6.539, 14.476], [3.962, 2.62, 21.91], [10.15, 2.14, 14.162], [3.966, 6.5, 20.437], [9.213, 0.136, 20.149], [5.835, 6.935, 16.225], [3.961, 5.064, 21.969], [0.392, 1.458, 18.355], [2.206, 2.66, 19.958], [0.466, 5.06, 21.973], [9.208, 7.914, 19.958], [5.715, 0.137, 20.146], [2.52, 4.464, 16.76], [9.234, 6.217, 16.732], [1.914, 6.976, 16.081], [1.984, 2.862, 17.867], [7.335, 6.677, 18.299], [0.614, 6.717, 18.31], [5.716, 9.165, 21.535], [5.709, 2.664, 19.955], [5.813, 8.294, 17.745], [7.461, 5.065, 21.973], [9.155, 2.589, 17.846], [7.447, 1.541, 18.372], [0.456, 2.618, 21.914], [9.21, 3.915, 21.548], [0.386, 0.152, 16.582], [5.715, 5.384, 20.153], [3.958, 1.842, 18.177], [7.463, 6.504, 20.443], [5.338, 4.454, 16.853], [3.837, 1.023, 14.564], [2.217, 9.162, 21.536], [0.467, 6.498, 20.44], [7.336, 5.591, 16.408], [7.691, 3.819, 17.288], [2.222, 7.909, 19.951], [7.456, 2.622, 21.916], [3.97, 7.871, 21.909], [9.215, 5.388, 20.161], [3.754, 0.31, 16.52], [3.963, 1.251, 20.436], [3.961, 5.848, 16.292], [2.146, 9.452, 16.076], [7.574, 9.133, 17.67], [0.202, 3.942, 17.753], [0.472, 7.868, 21.907], [3.937, 9.418, 18.066], [2.215, 5.382, 20.15], [9.214, 9.167, 21.541], [9.498, 1.606, 16.115], [0.401, 0.215, 14.451], [0.464, 10.309, 21.966], [9.256, 7.979, 17.804], [0.558, 5.358, 16.263], [3.857, 6.809, 18.112], [2.211, 0.134, 20.147], [0.462, 1.25, 20.44], [2.212, 3.914, 21.543], [9.886, 1.682, 11.941], [5.716, 7.913, 19.951], [4.736, 8.336, 14.066], [9.245, 10.3, 11.766], [7.349, 1.488, 10.421], [5.66, 3.227, 14.177], [3.939, 6.585, 14.44], [0.464, 9.305, 18.168], [0.389, 3.776, 14.958], [2.018, 1.462, 16.481], [2.168, 8.136, 17.903]]}, "structure_after_r2SCAN": {"cell_angstrom": [10.5, 10.5, 27.0], "elements": "O O O O O O Si O O O O Si O Si O O O O O O Si Si O O O Si O O Si Si O O Si O O O Si Si O O O Si O Si O Si O O O O O Si Si Si O O Si Si O Si O Si O Si O O O Si O O O Si O O O Hf O O O Hf Hf Hf O O O Hf Hf O O O O O O O O O O O Hf O O Hf O Hf O Hf O O Hf Hf O O Hf O O Hf Hf Hf O O O O O Hf Hf Hf O O O O O O Hf O O O Hf Hf O O Hf Hf O O Sn Li Li O O O O O Sn", "tags": "100011010110110101000100011010111101001101001011100110001101101100100010121122221211212212122221111112212112212121122112222121111212211211122212111111111", "positions_angstrom": [[9.774, 4.965, 12.305], [0.661, 9.747, 8.003], [6.392, 0.08, 5.738], [7.056, 6.276, 7.628], [8.121, 2.787, 13.693], [6.496, 4.426, 9.432], [3.548, 4.322, 8.25], [7.97, 10.229, 10.409], [1.014, 5.761, 5.38], [1.809, 9.17, 10.373], [6.22, 8.073, 12.955], [2.032, 4.522, 5.679], [3.254, 7.106, 11.288], [4.978, 1.656, 14.35], [0.21, 8.219, 5.885], [8.833, 2.12, 9.34], [8.786, 9.761, 6.728], [3.377, 5.458, 9.352], [6.623, 9.384, 8.152], [3.448, 2.837, 8.897], [7.683, 5.137, 8.559], [2.392, 8.43, 11.706], [4.848, 4.446, 7.28], [6.923, 8.059, 5.803], [3.56, 4.6, 5.027], [9.849, 6.816, 9.19], [4.518, 4.607, 11.39], [0.083, 6.417, 7.791], [1.555, 10.282, 9.251], [8.781, 2.547, 7.752], [6.803, 7.876, 10.365], [1.947, 4.871, 11.667], [7.61, 8.99, 9.489], [1.054, 8.192, 12.57], [0.452, 0.403, 5.625], [0.195, 3.683, 10.232], [10.4, 6.648, 6.181], [6.131, 1.59, 6.305], [0.426, 6.44, 10.342], [7.826, 5.538, 14.25], [1.228, 3.154, 5.23], [0.414, 5.011, 11.153], [7.602, 1.926, 6.865], [0.953, 1.858, 6.191], [9.061, 8.232, 9.088], [5.069, 4.354, 5.674], [8.697, 5.753, 9.614], [3.431, 9.239, 12.658], [6.614, 3.008, 11.524], [2.431, 1.623, 6.8], [10.278, 2.245, 7.245], [10.186, 2.152, 10.355], [6.69, 2.572, 13.098], [3.51, 1.493, 7.993], [5.62, 2.829, 5.354], [5.017, 1.381, 7.459], [7.052, 7.286, 11.851], [6.072, 4.474, 11.001], [8.871, 6.285, 5.695], [3.253, 5.532, 10.97], [0.783, 1.094, 9.812], [7.275, 6.494, 6.036], [6.764, 5.692, 11.754], [9.06, 6.04, 13.328], [2.263, 4.556, 7.291], [8.531, 4.134, 7.62], [4.724, 9.348, 15.568], [10.399, 9.663, 6.557], [6.222, 5.468, 5.281], [3.064, 0.186, 8.802], [8.602, 7.322, 12.388], [7.186, 9.444, 6.617], [5.304, 1.512, 15.969], [3.619, 10.37, 21.677], [6.133, 1.03, 13.335], [0.649, 8.433, 14.474], [8.855, 2.724, 19.676], [7.115, 7.93, 21.632], [7.121, 10.373, 21.68], [5.366, 3.972, 21.26], [5.558, 2.776, 17.516], [7.118, 1.313, 20.155], [9.608, 8.824, 15.736], [10.271, 6.545, 14.295], [3.616, 2.678, 21.627], [9.942, 2.153, 13.983], [3.621, 6.558, 20.154], [8.868, 0.194, 19.866], [5.525, 6.993, 15.894], [3.615, 5.121, 21.685], [0.055, 1.489, 18.084], [1.861, 2.718, 19.674], [0.121, 5.117, 21.689], [8.863, 7.972, 19.674], [5.37, 0.195, 19.862], [2.207, 4.504, 16.552], [8.901, 6.238, 16.51], [1.668, 7.021, 15.85], [1.641, 2.886, 17.591], [6.971, 6.72, 18.003], [0.307, 6.755, 18.021], [5.37, 9.223, 21.252], [5.364, 2.721, 19.672], [5.486, 8.34, 17.47], [7.116, 5.122, 21.689], [8.824, 2.633, 17.565], [7.115, 1.599, 18.097], [0.111, 2.675, 21.63], [8.865, 3.972, 21.264], [0.049, 0.156, 16.36], [5.37, 5.442, 19.87], [3.612, 1.887, 17.897], [7.118, 6.561, 20.16], [5.025, 4.504, 16.597], [3.516, 1.079, 14.309], [1.872, 9.22, 21.252], [0.122, 6.555, 20.157], [7.024, 5.62, 16.124], [7.362, 3.829, 16.951], [1.877, 7.967, 19.668], [7.11, 2.679, 21.632], [3.625, 7.928, 21.625], [8.869, 5.445, 19.877], [3.421, 0.363, 16.27], [3.618, 1.309, 20.152], [3.636, 5.864, 16.046], [1.826, 9.483, 15.86], [7.24, 9.181, 17.415], [-0.132, 3.977, 17.523], [0.126, 7.926, 21.624], [3.592, 9.48, 17.831], [1.869, 5.44, 19.867], [8.869, 9.224, 21.257], [9.188, 1.598, 15.874], [0.104, 0.152, 14.209], [0.119, 10.367, 21.683], [8.905, 8.015, 17.53], [0.262, 5.42, 16.077], [3.572, 6.861, 17.856], [1.866, 0.192, 19.863], [0.117, 1.307, 20.157], [1.867, 3.971, 21.26], [9.819, 1.716, 11.861], [5.37, 7.97, 19.668], [4.581, 8.242, 13.937], [9.285, 10.271, 11.749], [7.315, 1.426, 10.367], [5.425, 3.213, 13.946], [3.655, 6.529, 14.166], [0.131, 9.334, 17.947], [0.12, 3.797, 14.8], [1.667, 1.489, 16.195], [1.858, 8.188, 17.641]]}, "run_times": ["melt and quench of 2 cells with the learned potential PET-MAD, 64 runs (153 atoms): 2,410 to 6,810 s each on 4 vCPUs (AMD EPYC, Intel Xeon).", "r²SCAN relaxation, 128 runs (153 atoms): 100 to 807 s each on 16 vCPUs (AMD EPYC, Intel Xeon).", "HSE06 single point, 4 runs (153 atoms): 536 to 932 s each on 16 vCPUs (AMD EPYC, Intel Xeon)."]}